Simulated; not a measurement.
{"material": "amorphous SiO₂/largely crystalline HfO₂ with an oxide layer of 50% Ga and 50% Sc", "family": "dipole layers between amorphous silica and largely crystalline hafnia", "design": {"dopant": "Ga", "codopant": "Sc", "share": 50}, "added_cations_1e14_per_cm2": {"Ga": 3.63, "Sc": 3.63}, "method": "Learned potentials made this structure. NEP89 quenched the two films, and PET-MAD relaxed them, and then, with every mass set to 25 u, melted the middle of the stack at 5000 K, held it at 3200 K for 4.5 ps, cooled it to 1400 K in 9 ps and then to 100 K, and relaxed it. r²SCAN at 500 eV (PAW, Γ point, dipole correction) then relaxed it for up to 12 steps, towards 0.12 eV/Å. Atoms tagged 0 stayed where the potentials put them, and those tagged 2 moved as one body. The undoped stacks' and crystalline oxides' values were calculated beforehand in the DFT code, with the same PAW files. A threshold shift is the vacuum step of a blank, which is the same stack with a layer of HfO₂, less this stack's.", "check_against_measurements": "This method missed its check: for six elements, differences between mean shifts were 0.32 V off, where 0.25 was allowed and predicting no change gives 0.44. That supports a large change's direction, and not its size. The other quantities are unchecked. No measured shift was compared for Ga. Measured with Sc alone, in other stacks: −0.05 V for a whole film of its oxide, with fixed charge taken out (Adachi et al., ECS Transactions 11(4), 157, 2007).", "limits": "There is no silicon channel, gate metal or fixed charge, and the layer was put at the interface by hand. The potentials have no explicit long-range electrostatics. PET-MAD's energies favour large dipoles more than r²SCAN's do, so it probably exaggerates differences between layers. The slab's free faces can set its gap. The melt's height is fixed by an assumed volume for each oxide, which the added thickness mostly repeats.", "note": "This is one small glass. Its step scatters from glass to glass by 0.6 to 1.2 V, depending on the layer, so only the mean of many is a prediction. A state's shares are as the DFT code divides it among the atoms, and another division would give other shares.", "zero_of_the_shifts": "The blank only adds HfO₂ to HfO₂, which should shift nothing, yet its vacuum step lies 0.26 ± 0.05 V from that of the stack with no layer, for an unknown cause. So the zero of these shifts is unsure by about that much, and those from the blank were mostly more negative than the measured ones. This layer's mean shift is negative from the blank and positive from the stack with no layer, so the calculation doesn't show which way it moves a threshold.", "threshold_shift_of_all_cells_V": {"mean": -0.052, "standard_error": 0.061, "cells": 126, "mean_from_the_stack_with_no_layer": 0.207}, "r2SCAN": {"vacuum_step_hafnia_less_silica_eV": -1.184, "slab_gap_eV": 4.036, "highest_filled_state_shares": {"O": 0.94, "Si": 0.01, "Hf": 0.03, "Sc": 0.02, "Ga": 0.0}, "lowest_empty_state_shares": {"O": 0.52, "Si": 0.04, "Hf": 0.12, "Sc": 0.07, "Ga": 0.24}, "threshold_shift_V": 0.45, "largest_force_left_eV_per_angstrom": 0.113, "dopants": {"Ga": {"effective_coordination_number": 4.23, "oxygen_bond_angstrom": 1.912, "share_of_its_oxygens_on_Si": 0.38, "share_of_its_oxygens_on_Hf": 0.69}, "Sc": {"effective_coordination_number": 4.29, "oxygen_bond_angstrom": 2.027, "share_of_its_oxygens_on_Si": 0.61, "share_of_its_oxygens_on_Hf": 0.39}}, "Si_O_Si_bridges": 38, "oxygens_on_one_Si": 20, "O_O_bonds": 0}, "structure_from_the_learned_potentials": {"cell_angstrom": [10.5, 10.5, 29.0], "elements": "O O Si O O O O O O O Si O O O Si Si O O Si Si O O Si Si O O Si O Si Si O Si Si Si Si Si O Si Si O Si O Si O O O O O Si O O O O O O Si O O O O O O O Si O O Si O O O O O O Hf Hf Hf O O O Hf O O O O O Hf O O O Hf Hf Hf O O O Hf O O O O O Hf O O O O O O O Hf O O O O Hf O Hf O O Hf Hf O O O Hf O O O O O Hf O Hf Hf Hf Hf O Hf O O O Hf O Hf O Sc O Ga O O O Ga Sc O O O O Sc Sc O Ga O O Ga", "tags": "10100010110100101111011010000011100011111111101011110000100000100001011122112221211122111112122221211212212122121111121221112222222111121112222111111111111111111111", "positions_angstrom": [[8.605, 9.085, 10.236], [10.096, 2.97, 6.277], [2.779, 9.43, 10.434], [10.276, 7.886, 8.4], [8.275, 9.634, 7.757], [0.673, 5.413, 7.519], [8.036, 3.696, 10.664], [6.567, 9.819, 5.612], [1.263, 6.399, 9.977], [3.526, 0.417, 10.592], [7.968, 6.648, 6.626], [2.254, 8.406, 11.559], [10.433, 0.871, 7.822], [6.603, 4.826, 8.618], [8.312, 9.904, 15.371], [10.237, 1.318, 6.267], [8.857, 3.808, 16.752], [9.627, 10.326, 12.34], [0.316, 0.479, 13.272], [1.314, 7.018, 11.513], [8.426, 7.992, 5.77], [2.976, 2.984, 11.114], [6.832, 4.764, 10.29], [3.906, 7.888, 8.176], [5.478, 7.474, 15.264], [9.047, 0.356, 5.643], [1.273, 0.52, 8.653], [5.052, 3.951, 6.797], [8.095, 9.594, 6.144], [8.754, 8.41, 8.709], [7.559, 7.646, 13.52], [7.137, 7.4, 15.024], [3.277, 1.897, 9.923], [2.573, 0.771, 6.113], [4.541, 2.48, 7.248], [5.128, 10.182, 6.277], [1.976, 6.009, 12.565], [1.507, 2.908, 11.97], [4.317, 8.487, 14.649], [6.91, 0.197, 19.355], [8.578, 0.122, 11.109], [4.386, 4.992, 13.938], [7.489, 3.861, 17.638], [7.377, 6.196, 10.796], [10.294, 7.315, 11.937], [2.347, 10.496, 7.548], [5.578, 4.193, 11.158], [4.578, 6.407, 8.027], [9.41, 3.04, 10.186], [0.196, 3.446, 11.164], [7.039, 0.257, 11.542], [9.184, 1.392, 10.274], [7.896, 7.128, 8.195], [5.435, 1.147, 6.959], [3.135, 2.264, 6.451], [9.962, 4.317, 7.24], [4.576, 1.448, 13.375], [4.354, 2.448, 8.854], [2.32, 7.533, 7.938], [6.473, 6.124, 6.269], [8.878, 5.3, 6.516], [1.109, 0.936, 5.432], [3.922, 8.61, 9.614], [0.96, 6.769, 8.413], [9.624, 3.639, 8.686], [4.681, 8.892, 7.163], [5.628, 5.337, 7.42], [1.801, 1.914, 9.244], [3.78, 10.468, 5.353], [1.587, 10.017, 13.836], [10.335, 1.538, 14.391], [1.328, 9.857, 9.754], [5.77, 5.712, 21.636], [7.025, 2.21, 23.217], [0.458, 2.436, 16.083], [3.313, 4.106, 18.138], [8.493, 5.714, 21.823], [5.771, 2.21, 21.635], [5.733, 0.461, 23.592], [1.134, 8.565, 15.361], [5.731, 7.466, 23.592], [9.444, 9.211, 18.26], [10.139, 1.824, 17.848], [2.218, 1.213, 15.811], [0.478, 3.962, 23.584], [9.609, 7.462, 22.11], [3.899, 9.847, 15.53], [2.036, 4.029, 19.809], [0.615, 4.262, 15.379], [3.124, 0.389, 17.499], [8.605, 0.647, 18.375], [7.027, 9.208, 23.217], [4.522, 0.427, 20.077], [3.245, 2.213, 21.832], [5.774, 9.207, 21.634], [9.608, 3.962, 22.109], [0.479, 0.461, 23.585], [1.815, 7.644, 19.742], [8.495, 9.211, 21.824], [1.823, 0.379, 19.037], [7.533, 5.934, 15.552], [4.357, 7.465, 22.122], [9.821, 7.413, 20.056], [8.175, 7.46, 23.64], [2.92, 3.962, 23.644], [4.634, 5.947, 17.908], [5.732, 3.964, 23.592], [4.828, 3.95, 19.781], [8.172, 3.962, 23.636], [1.77, 9.211, 23.217], [9.988, 3.962, 19.905], [0.478, 7.462, 23.585], [4.521, 7.397, 19.99], [1.77, 8.818, 17.281], [5.642, 9.181, 19.566], [7.372, 5.09, 18.718], [0.776, 2.398, 19.477], [0.521, 5.706, 21.628], [9.831, 6.281, 17.82], [1.771, 5.71, 23.216], [7.027, 5.712, 23.217], [0.576, 6.731, 15.103], [9.926, 0.532, 20.039], [2.152, 3.531, 13.32], [9.608, 0.463, 22.111], [3.243, 9.214, 21.832], [2.919, 0.462, 23.647], [3.244, 5.714, 21.83], [0.518, 2.21, 21.63], [8.174, 0.46, 23.639], [4.359, 0.463, 22.123], [7.428, 2.478, 18.576], [0.596, 5.689, 19.495], [0.582, 9.267, 19.483], [5.634, 2.037, 19.492], [4.36, 3.964, 22.12], [8.232, 0.542, 16.488], [2.227, 5.328, 14.446], [1.792, 2.822, 17.676], [0.52, 9.207, 21.63], [8.491, 2.211, 21.823], [1.772, 2.211, 23.216], [2.917, 7.462, 23.645], [3.178, 7.443, 18.325], [9.869, 9.484, 15.038], [9.574, 5.522, 15.999], [7.315, 10.376, 14.225], [3.175, 0.606, 14.284], [7.75, 8.495, 16.06], [3.314, 4.575, 16.124], [6.134, 3.809, 16.745], [5.857, 5.867, 19.449], [5.211, 5.24, 15.816], [4.275, 1.978, 17.975], [6.926, 7.65, 19.104], [2.976, 7.554, 14.786], [4.291, 9.228, 18.046], [8.397, 7.469, 11.796], [4.425, 3.591, 12.606], [1.256, 1.329, 12.212], [5.966, 0.088, 13.05], [2.024, 5.789, 18.023], [4.772, 9.151, 13.251], [8.649, 7.49, 18.567]]}, "structure_after_r2SCAN": {"cell_angstrom": [10.5, 10.5, 29.0], "elements": "O O Si O O O O O O O Si O O O Si Si O O Si Si O O Si Si O O Si O Si Si O Si Si Si Si Si O Si Si O Si O Si O O O O O Si O O O O O O Si O O O O O O O Si O O Si O O O O O O Hf Hf Hf O O O Hf O O O O O Hf O O O Hf Hf Hf O O O Hf O O O O O Hf O O O O O O O Hf O O O O Hf O Hf O O Hf Hf O O O Hf O O O O O Hf O Hf Hf Hf Hf O Hf O O O Hf O Hf O Sc O Ga O O O Ga Sc O O O O Sc Sc O Ga O O Ga", "tags": "10100010110100101111011010000011100011111111101011110000100000100001011122112221211122111112122221211212212122121111121221112222222111121112222111111111111111111111", "positions_angstrom": [[8.598, 9.111, 10.215], [10.096, 2.97, 6.277], [2.782, 9.448, 10.436], [10.276, 7.886, 8.4], [8.275, 9.634, 7.757], [0.673, 5.413, 7.519], [8.011, 3.721, 10.664], [6.567, 9.819, 5.612], [1.242, 6.4, 9.967], [3.512, 0.448, 10.596], [7.968, 6.648, 6.626], [2.246, 8.419, 11.549], [10.433, 0.871, 7.822], [6.603, 4.826, 8.618], [8.227, 10.09, 15.231], [10.237, 1.318, 6.267], [8.81, 3.981, 16.575], [9.587, 10.382, 12.274], [0.262, 0.589, 13.172], [1.293, 7.054, 11.473], [8.426, 7.992, 5.77], [2.943, 3.059, 11.058], [6.826, 4.798, 10.277], [3.906, 7.888, 8.176], [5.398, 7.656, 15.134], [9.047, 0.356, 5.643], [1.273, 0.52, 8.653], [5.052, 3.951, 6.797], [8.095, 9.594, 6.144], [8.754, 8.41, 8.709], [7.478, 7.882, 13.419], [7.05, 7.602, 14.915], [3.259, 1.926, 9.916], [2.573, 0.771, 6.113], [4.541, 2.48, 7.248], [5.128, 10.182, 6.277], [1.972, 6.004, 12.463], [1.482, 3.0, 11.924], [4.237, 8.652, 14.502], [6.821, 0.395, 19.133], [8.545, 0.169, 11.042], [4.357, 5.143, 13.833], [7.45, 4.046, 17.472], [7.383, 6.23, 10.777], [10.286, 7.375, 11.923], [2.347, 10.496, 7.548], [5.548, 4.268, 11.113], [4.578, 6.407, 8.027], [9.39, 3.08, 10.182], [0.159, 3.545, 11.15], [6.997, 0.312, 11.418], [9.184, 1.437, 10.238], [7.896, 7.128, 8.195], [5.435, 1.147, 6.959], [3.135, 2.264, 6.451], [9.962, 4.317, 7.24], [4.516, 1.576, 13.242], [4.354, 2.448, 8.854], [2.32, 7.533, 7.938], [6.473, 6.124, 6.269], [8.878, 5.3, 6.516], [1.109, 0.936, 5.432], [3.919, 8.626, 9.61], [0.96, 6.769, 8.413], [9.624, 3.639, 8.686], [4.681, 8.892, 7.163], [5.628, 5.337, 7.42], [1.795, 1.923, 9.223], [3.78, 10.468, 5.353], [1.532, 10.139, 13.732], [10.269, 1.669, 14.258], [1.329, 9.863, 9.755], [5.723, 5.91, 21.448], [6.978, 2.408, 23.03], [0.376, 2.616, 15.941], [3.261, 4.276, 17.986], [8.446, 5.912, 21.635], [5.724, 2.408, 21.448], [5.686, 0.659, 23.405], [1.045, 8.708, 15.23], [5.684, 7.665, 23.404], [9.373, 9.403, 18.091], [10.078, 2.011, 17.694], [2.154, 1.391, 15.666], [0.431, 4.16, 23.396], [9.562, 7.66, 21.923], [3.865, 10.025, 15.373], [1.988, 4.22, 19.645], [0.541, 4.43, 15.223], [3.069, 0.567, 17.348], [8.543, 0.841, 18.212], [6.98, 9.407, 23.03], [4.458, 0.622, 19.889], [3.198, 2.411, 21.644], [5.726, 9.405, 21.446], [9.56, 4.16, 21.922], [0.432, 0.66, 23.397], [1.757, 7.838, 19.56], [8.448, 9.409, 21.636], [1.764, 0.58, 18.865], [7.454, 6.131, 15.417], [4.31, 7.663, 21.934], [9.759, 7.602, 19.866], [8.127, 7.658, 23.453], [2.872, 4.16, 23.456], [4.595, 6.134, 17.734], [5.684, 4.162, 23.405], [4.79, 4.148, 19.602], [8.125, 4.16, 23.448], [1.723, 9.409, 23.03], [9.932, 4.165, 19.706], [0.43, 7.66, 23.397], [4.457, 7.592, 19.805], [1.693, 9.016, 17.129], [5.578, 9.376, 19.383], [7.33, 5.307, 18.51], [0.717, 2.597, 19.304], [0.474, 5.904, 21.44], [9.788, 6.488, 17.626], [1.724, 5.908, 23.028], [6.979, 5.91, 23.03], [0.512, 6.88, 14.944], [9.868, 0.722, 19.857], [2.138, 3.582, 13.288], [9.561, 0.661, 21.924], [3.196, 9.413, 21.644], [2.872, 0.661, 23.459], [3.196, 5.912, 21.642], [0.471, 2.408, 21.442], [8.127, 0.659, 23.451], [4.312, 0.661, 21.935], [7.392, 2.684, 18.433], [0.541, 5.886, 19.306], [0.527, 9.46, 19.291], [5.581, 2.227, 19.308], [4.312, 4.162, 21.933], [8.2, 0.757, 16.318], [2.174, 5.459, 14.373], [1.716, 3.034, 17.499], [0.473, 9.405, 21.442], [8.444, 2.409, 21.636], [1.725, 2.41, 23.028], [2.87, 7.66, 23.457], [3.117, 7.625, 18.148], [9.774, 9.62, 14.912], [9.51, 5.696, 15.817], [7.213, 10.574, 14.107], [3.1, 0.775, 14.155], [7.638, 8.706, 15.952], [3.273, 4.754, 15.995], [6.092, 3.968, 16.586], [5.816, 6.065, 19.262], [5.187, 5.428, 15.68], [4.208, 2.176, 17.806], [6.871, 7.849, 18.945], [2.906, 7.717, 14.678], [4.22, 9.412, 17.875], [8.384, 7.53, 11.758], [4.37, 3.71, 12.551], [1.212, 1.42, 12.11], [5.887, 0.205, 12.899], [1.977, 5.977, 17.852], [4.692, 9.277, 13.086], [8.585, 7.675, 18.38]]}, "run_times": ["melt and quench of 2 cells with the learned potential PET-MAD, 64 runs (164 atoms): 2,582 to 6,351 s each on 4 vCPUs (AMD EPYC, Intel Xeon).", "r²SCAN relaxation, 127 runs (164 atoms): 113 to 1,102 s each on 16 vCPUs (AMD EPYC, Intel Xeon).", "HSE06 single point, 4 runs (164 atoms): 692 to 893 s each on 16 vCPUs (AMD EPYC, Intel Xeon)."]}